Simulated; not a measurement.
{"formula": "Pt3Se2", "space_group": "R32", "property": "plasma frequency and Fermi velocity", "method": {"name": "r²SCAN", "program": "The DFT code and BoltzTraP2 26.3.1", "known_error": "In our tests on 28 metals, its plasma frequencies missed the measured ones by 13% in the median and were mostly too high, most of all in the magnets Fe and FeSn, at 1.7 and 2.6 times the measured."}, "notes": ["BoltzTraP2 interpolated the bands from 663 irreducible k-points. The sums over the Fermi surface are at 300 K, without spin–orbit coupling. The plasma frequency is Drude's, unscreened. All electrons are taken to have one mean free path λ, which isn't calculated. Correlations that make electrons heavier are left out."], "structure": {"cell": {"a": 6.442, "c": 7.856}, "sites": [["Pt", "9d", 0.2488, 0, 0], ["Se", "6c", 0, 0, 0.2644]], "relaxed_in": "r²SCAN", "starting_structure": "a calculated one from the Alexandria database"}, "values": {"plasma_frequency_eV": 3.47, "rms_fermi_velocity_1e5_m_per_s": 4.42, "resistivity_times_mean_free_path_1e-16_ohm_m2": 20.4, "lowest_plasma_frequency_eV": 3.29, "highest_plasma_frequency_eV": 3.81, "resistivity_times_mean_free_path_along_best_axis_1e-16_ohm_m2": 17.3, "resistivity_times_mean_free_path_along_worst_axis_1e-16_ohm_m2": 22.4}, "ground_state": {"method": "r²SCAN", "program": "dft", "energy_above_hull_meV_per_atom": 242, "magnetic_order": "none"}, "notes_on_the_results": {"notes": ["The plasma frequency is 3.29 eV in the ab plane and 3.81 along c, with a root mean square of 3.47. On their own k-mesh, these sums have 0.44 states per eV and atom at the Fermi level.", "The resistivity times λ is 22.4 × 10⁻¹⁶ Ω m² in the ab plane and 17.3 along c, with a harmonic mean of 20.4."]}, "run_times": {"this_property": ["r²SCAN single point with band energies, 4 runs (5 atoms, 500 k-points): from 17 s (bands at 98 k-points) to 35 s (bands at 320 k-points) on 4 vCPUs (AMD EPYC), summing to 1.9 min.", "r²SCAN single point with band energies (5 atoms, 500 k-points, bands at 663 k-points): 7 s on 16 vCPUs (AMD EPYC).", "BoltzTraP2, band interpolation and Boltzmann transport, 3 runs (5 atoms, 4 bands): from 5 s (98 irreducible k-points) to 7 s (663 irreducible k-points) on 4 vCPUs (AMD EPYC), summing to 18 s.", "Together these used 10 vCPU-minutes."]}}